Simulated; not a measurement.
{"what": "Modifying a surface, as before an etch: H replaced by Cl, on Si₀.₅Ge₀.₅(100)-(2×1), with one H on each dimer atom", "coverage": "6 exchanges in the cell, which is 4.9 per nm², or 3/4 for each (1×1) cell of the unreconstructed face", "series": "The coverage changes, through 1, 2, 4, 6 and 8 in the cell.", "method": "Plane-wave PAW DFT in our DFT code, with a smooth cutoff centred on 570 eV, a Γ-centred 3×3 mesh, a dipole correction, and Gaussian smearing of 0.02 eV, extrapolated to zero. Slabs and gases were relaxed in r²SCAN+rVV10. RPBE, rev-vdW-DF2 and HSE06 are single points on the r²SCAN+rVV10 structures and lattice, and of those only rev-vdW-DF2 has dispersion. The cell keeps the untreated lattice, so a modified layer can be strained. Energies have no zero-point, thermal or spin–orbit terms, and none is a barrier. Each slab's energy had a search for lower electronic states, spin-polarised ones included (a lighter one in HSE06). Each gas is the lowest of a few shapes, in each functional's own lowest spin, which needn't be the measured ground state.", "starting_surface": "Ge₂₈H₂₄Si₂₈, over 122.5 Å². The slab was cut from the bulk crystal, with 7 atomic layers and an H-capped back. The lowest 2 layers and their H are held. The alloy is one random arrangement, with each layer half Ge and every dimer Si–Ge, whereas Ge gathers at a real face.", "search": "Basin hopping with short anneals, on the learned potentials PET-MAD-XS and PET-MAD-S (1.6), which have no spin, tried 6,074 structures, with the added atoms on the surface, in its bonds and beneath it. The lowest structures with other added elements were also tried here, first on a learned potential. The surface's own atoms could move, but none was added or lost beyond the exchange, which fixes only the net composition. A structure didn't count if a molecule had come off (but for a hydride that hydrogen bonds hold), if two like added atoms had bonded, if one lay among the held atoms, or if it stood over 6 Å above the starting top. Nor did a plain overlayer beneath which Si and Ge had changed places, though in r²SCAN+rVV10 two such exchanges together lowered the bare face's mean reaction energies with H, F, Cl and Br by 1 to 14% (0.06 to 0.77 eV a cell). DFT calculated 16 of them and relaxed 6, with PET-MAD-S choosing the optimiser's steps. The lowest in this cell needn't be the real surface's form, nor one that it can reach.", "known_errors": "This kind's check against measurements passed for structures, and missed for energies and levels. In r²SCAN+rVV10, 25 bond lengths of adatoms on metals, Si and Ge were off by a mean 1.3% (0.03 Å), and the commonest site was right in all 30 layers, though for I on Ni(100) the lowest structure was a rebuilt one, and not the measured overlayer. It overbound H, O, Cl and I on metals by a mean 12% of the bond to the free atom (0.41 eV in 14 cases, against a mark of 8%), and by 28% in the four with a halogen. On those 14, rev-vdW-DF2 erred by 12% and RPBE by 5%. They take the lowest calculated coverage, which can be below the measured one. In r²SCAN+rVV10, eight changes of a work function, ionisation energy or electron affinity were off by a mean 38% (0.51 eV, against a mark of 25%), and 11 of 12 measured signs were right. The largest error was 87% (2.6 eV), for O on diamond, where the search found a rebuilt layer that the real surface needn't have. No binding energy was checked on a semiconductor. Against nine measured enthalpies of reactions among main-group gases, the bare electronic energies were off by a mean 2% (0.16 eV) in r²SCAN+rVV10, 8% in RPBE, 5% in rev-vdW-DF2 and 2% in HSE06. Against four of tungsten's fluorides, which also lack spin–orbit coupling, r²SCAN+rVV10 overbound by a mean 7% (0.9 eV). Removal energies haven't been checked against measurements, and aren't etch rates. They can jump by several eV between coverages, with how well the hole heals. Of about 1,600 whose remaining atoms another calculation also reached, a fifth were over 10% lower with the rest in its lowest known form. RPBE's removal energies can be far below the others'. In one test each on Si, TiN and HfO₂, relaxing the slabs in RPBE at its own volume raised them by 1, 5 and 19% (up to 0.65 eV), which closed under a fifth of that difference. A second search, twice as hard and from another seed, ended over 0.05 eV a cell above or below the first in 3 of 78 plain overlayers, and in 33 of 76 rebuilt layers. Those 33 differed by a median 3% of the mean reaction energy (0.04 eV), and four by over 10%. On the same structures and one k-point, VASP differed from our DFT code by a mean 0.7% in both 173 reaction energies (0.01 eV) and 100 removal energies (0.03 eV).", "lowest_structure_in_r²SCAN+rVV10": "The added atoms lie on the surface, and break none of its back bonds.", "reaction_energies_eV (negative is downhill)": [{"reaction": "H(surface) + HCl(g) → Cl(surface) + H₂(g)", "mean_from_the_starting_surface": {"r²SCAN+rVV10": -0.77, "RPBE": -0.57, "rev-vdW-DF2": -0.77, "HSE06": -0.56}, "methods_on_its_sign": "they agree", "mean_from_4_to_6_in_the_cell": {"r²SCAN+rVV10": -0.6, "RPBE": -0.38, "rev-vdW-DF2": -0.62, "HSE06": -0.38}}, {"reaction": "H(surface) + 1/2 Cl₂(g) → Cl(surface) + 1/2 H₂(g)", "mean_from_the_starting_surface": {"r²SCAN+rVV10": -1.73, "RPBE": -1.47, "rev-vdW-DF2": -1.64, "HSE06": -1.54}, "methods_on_its_sign": "they agree"}], "taking_off_an_atom": {"about": "The energy to take one atom of the surface into the gas, alone or with ligands from within 5 Å. PET-MAD-S ranked up to 12 unlike atoms that have enough within that reach, mostly with only their own and the nearest others, and DFT relaxed what the easiest of those left behind. That had no further search, so each value is an upper bound on its reaction's energy in this cell. A lone atom was taken from a modified site. Bonds and moves are net changes, since a like atom can drop into the hole. Only these products were tried.", "from_this_surface": [{"leaves_as": "SiCl(g)", "its_unpaired_electrons_in_r²SCAN+rVV10": 1, "energy_eV": {"r²SCAN+rVV10": 5.62, "RPBE": 4.3, "rev-vdW-DF2": 4.97, "HSE06": 5.34}, "methods_on_the_sign": "they agree", "bonds_cut": {"Ge–Si": 3}, "its_ligands": "It had 1 of its 1 ligand already.", "atoms_tried": 8, "largest_move_of_the_rest_Å": 1.03}, {"leaves_as": "GeCl(g)", "its_unpaired_electrons_in_r²SCAN+rVV10": 1, "energy_eV": {"r²SCAN+rVV10": 5.13, "RPBE": 3.77, "rev-vdW-DF2": 4.49, "HSE06": 4.85}, "methods_on_the_sign": "they agree", "bonds_cut": {"Ge–Ge": 2, "Ge–Si": 1}, "its_ligands": "It had 1 of its 1 ligand already.", "atoms_tried": 7, "largest_move_of_the_rest_Å": 0.76}, {"leaves_as": "GeCl₄(g)", "its_unpaired_electrons_in_r²SCAN+rVV10": 0, "energy_eV": {"r²SCAN+rVV10": 7.11, "RPBE": 5.36, "rev-vdW-DF2": 6.33, "HSE06": 6.51}, "methods_on_the_sign": "they agree", "bonds_cut": {"Ge–Ge": 2, "Ge–Si": 1, "Si–Cl": 3}, "its_ligands": "It had 1 of its 4 ligands, and took 3 from other atoms.", "atoms_tried": 3, "largest_move_of_the_rest_Å": 0.69}], "from_the_starting_surface": [{"leaves_as": "SiH(g)", "its_unpaired_electrons_in_r²SCAN+rVV10": 1, "energy_eV": {"r²SCAN+rVV10": 6.18, "RPBE": 5.19, "rev-vdW-DF2": 5.57, "HSE06": 5.98}, "methods_on_the_sign": "they agree", "bonds_cut": {"Ge–Si": 2, "Si–Si": 1, "Si–H": 1, "Ge–H": 1}, "net_bonds_gained_by_the_rest": {"Si–H": 1}, "its_ligands": "It had 1 of its 1 ligand, but by the net change it left 1 of those behind, and took 1 from other atoms.", "atoms_tried": 10, "largest_move_of_the_rest_Å": 1.93}, {"leaves_as": "GeH(g)", "its_unpaired_electrons_in_r²SCAN+rVV10": 1, "energy_eV": {"r²SCAN+rVV10": 5.93, "RPBE": 4.78, "rev-vdW-DF2": 5.34, "HSE06": 5.79}, "methods_on_the_sign": "they agree", "bonds_cut": {"Ge–Ge": 2, "Ge–Si": 1}, "its_ligands": "It had 1 of its 1 ligand already.", "atoms_tried": 10, "largest_move_of_the_rest_Å": 1.14, "with_the_rest_in_its_lowest_known_form": {"about": "Another calculation reached a lower structure of the remaining atoms, from another starting surface on the same held atoms. Getting there from this one may take several hops, which weren't calculated.", "energy_eV": {"r²SCAN+rVV10": 5.74, "RPBE": 4.57, "rev-vdW-DF2": 5.11, "HSE06": 5.59}}}]}, "the_modified_layer": {"about": "All in r²SCAN+rVV10, as means over each group. For the surface's own atoms, two numbers are the values before and after the modification. Bonds are judged by distance. A back bond joins two of the starting surface's atoms, other than H and terminal groups, and counts as broken once it's 25% longer or another atom has gone into it. ICOHP (more negative for a stronger covalent bond, and not a bond energy) and the bond order ICOBI come from our DFT code's own, still provisional projection, and compare only between bonds of the same elements. Bader's charges are left out where their basins are in doubt. Löwdin's depend on the projection, and show only trends.", "added_atoms": [{"atoms": "4 Cl, bonded to 1 Si", "height_over_those_Å": 1.92, "Bader_charge_e": -0.76, "Löwdin_charge_e": -0.2, "Cl–Si": {"length_Å": 2.059, "ICOHP_eV": -7.27, "ICOBI": 0.92}}, {"atoms": "2 Cl, bonded to 1 Ge", "height_over_those_Å": 2.06, "Bader_charge_e": -0.54, "Löwdin_charge_e": -0.23, "Cl–Ge": {"length_Å": 2.169, "ICOHP_eV": -6.3, "ICOBI": 0.88}}], "lowest_and_highest_added_atom_over_the_starting_top_Å": [0.39, 0.57], "mean_distance_to_the_nearest_like_added_atom_Å": {"Cl": 3.84}, "the_surface's_atoms": [{"atoms": "2 Ge, bonded to 1 Cl of the added atoms", "rise_Å": -0.04, "Bader_charge_e": [0.19, 0.38], "change_of_Löwdin_charge_e": 0.22, "back_bonds_an_atom": {"before": 3.0, "kept": 3.0}, "kept_back_bonds": {"to": "Ge, Si", "length_Å": [2.439, 2.446], "ICOHP_eV": [-5.13, -5.05], "ICOBI": [0.91, 0.85]}}, {"atoms": "4 Si, bonded to 1 Cl of the added atoms", "rise_Å": 0.0, "Bader_charge_e": [0.86, 0.9], "change_of_Löwdin_charge_e": 0.22, "back_bonds_an_atom": {"before": 3.0, "kept": 3.0}, "kept_back_bonds": {"to": "Ge, Si", "length_Å": [2.398, 2.401], "ICOHP_eV": [-5.32, -5.27], "ICOBI": [0.924, 0.872]}}], "broken_back_bonds_in_the_cell": 0}, "levels_eV": {"about": "The edges are the highest filled and lowest empty levels on the mesh, from the vacuum over the top face. The whole slab's are often states of its untreated back. They are a thin slab's, which may be surface states, and aren't the bulk's ionisation energy or electron affinity.", "edges": {"r²SCAN+rVV10": {"before": {"whole_slab": [-5.04, -3.58]}, "after": {"whole_slab": [-6.0, -4.68]}}, "HSE06": {"before": {"whole_slab": [-5.24, -3.4]}, "after": {"whole_slab": [-6.28, -4.57]}}}, "rise_of_the_vacuum_level_over_the_held_atoms'_potential": {"r²SCAN+rVV10": 1.04, "RPBE": 0.98, "rev-vdW-DF2": 0.98, "HSE06": 1.11}}, "other_structures": {"others_that_r²SCAN+rVV10_relaxed_to_within_0.01_to_0.2_eV_a_cell": 1, "some_with_other_sites_or_bonds (which needn't be the next lowest)": [{"r²SCAN+rVV10_energy_above_this_one_eV_a_cell": 0.22, "added_atoms": "3 Cl bonded to 1 Ge; 3 Cl bonded to 1 Si. Broken bonds of the surface's own: 0."}, {"r²SCAN+rVV10_energy_above_this_one_eV_a_cell": 0.53, "added_atoms": "4 Cl bonded to 1 Si; 1 Cl bonded to 1 Ge; 1 Cl bonded to 1 Ge and 1 Si. Broken bonds of the surface's own: 1."}]}, "structure": {"about": "Relaxed in r²SCAN+rVV10, in Cartesian Å, and without its 53 deepest atoms.", "cell": [[11.067, 0.0, 0.0], [0.0, 11.067, 0.0], [0.0, 0.0, 30.0]], "added": ["Cl 8.26 2.85 13.18", "Cl 2.75 8.40 13.14", "Cl 11.06 5.50 13.05", "Cl 5.60 5.65 13.04", "Cl 5.56 10.94 13.01", "Cl 0.02 0.09 12.99"], "others": ["H 2.84 2.52 12.62", "H 8.38 8.15 12.59", "Ge 3.25 2.18 11.18", "Ge 8.79 7.79 11.16", "Si 10.53 6.06 11.14", "Si 5.00 0.46 11.12", "Ge 7.76 3.33 11.12", "Si 6.04 5.10 11.11", "Ge 2.25 8.88 11.08", "Si 0.48 10.61 11.06", "Ge 4.20 4.07 9.96", "Si 9.76 9.60 9.92", "Ge 6.82 1.42 9.92", "Ge 1.28 6.96 9.91", "Ge 9.65 4.24 9.86", "Si 6.99 6.86 9.86", "Si 4.10 9.77 9.84", "Si 1.46 1.30 9.83", "Si 5.55 8.31 8.64", "Ge 8.34 11.05 8.63", "Ge 2.73 5.48 8.61"]}, "run_times": ["r²SCAN+rVV10 relaxation of the starting surface in our DFT code, with other functionals' single points (80 atoms): 508 s on 16 vCPUs (AMD EPYC).", "r²SCAN+rVV10 relaxations of a gas in our DFT code, with other functionals' single points, 8 runs (2 to 5 atoms): 29 to 682 s each on 8 vCPUs (AMD EPYC).", "relaxations with the treatment undone, on the learned potential PET-MAD-S (1.6): 144 s on 16 vCPUs (AMD EPYC).", "r²SCAN+rVV10 relaxations of the surfaces that products leave behind, in our DFT code, with other functionals' single points, 3 runs (78 atoms): 1,415 to 10,644 s each on 16 vCPUs (AMD EPYC).", "HSE06 single points in our DFT code, from r²SCAN+rVV10's states, 2 runs (80 atoms): 94 to 107 s each on one H200.", "HSE06 single points in our DFT code, from r²SCAN+rVV10's states (78 atoms): 52 s on one H100.", "basin hopping on the learned potentials PET-MAD-XS and PET-MAD-S (1.6), 2 runs (80 atoms): 884 to 1,332 s each on 16 vCPUs (AMD EPYC, Intel Xeon).", "r²SCAN+rVV10 relaxations of a coverage's candidates in our DFT code, with other functionals' single points (80 atoms): 2,192 s on 16 vCPUs (AMD EPYC).", "relaxations with a learned potential, and not DFT, 2 runs (80 atoms): 1 s each on one shared H100.", "a look for atoms to remove, on the learned potential PET-MAD-S (1.6): 93 s on 16 vCPUs (AMD EPYC 9755)."]}